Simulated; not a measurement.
{"formula": "MnIr", "space_group": "P4/mmm", "property": "dilute substitutional solute", "of": {"solute": "Sr"}, "method": {"name": "r²SCAN supercell, relaxed in a fixed cell and corrected for its strain", "program": "dft", "known_error": "In pure non-magnetic metals, plain r²SCAN missed 22 measured heats of solution by 0.13 eV on average and up to 0.5, 32 changes of volume by 0.6 Å³ and up to 3.8, with transition metals' the worst, and 18 bindings with a vacancy by 0.07 eV and up to 0.2, and all three heats at saturation were 0.3 to 0.7 eV too high; no compound was checked; no magnet was checked in this functional."}, "notes": ["One atom of Sr took the place of one of Mn or Ir in an antiferromagnetic supercell of 64 atoms that repeats every 10.6 Å, and the atoms were relaxed in the fixed cell. Each of two unlike sites was calculated.", "No site between the atoms was calculated. Each relaxation kept its starting symmetry, so a lower form with less would have been missed. Zero-point motion and the entropy of vibrations are left out.", "The values leave out spin–orbit coupling.", "The remaining notes are on the crystal's structure and ground state.", "r²SCAN can give a metal moments that are too large, or that the real one lacks, and can choose the wrong order.", "r²SCAN's large moments on Mn made several metals' volumes over 5% too large in our tests."], "caution": "Some of these results are doubtful; see the notes after them.", "structure": {"cell": {"a": 2.739, "c": 3.613}, "sites": [["Mn", "1a", 0, 0, 0], ["Ir", "1d", 0.5, 0.5, 0.5]], "relaxed_in": "r²SCAN", "starting_structure": "a measured one from the Crystallography Open Database"}, "values": {"replaces": "Mn", "heat_of_solution_from_its_element_eV": 3.86, "chemical_potential_of_the_replaced_atom_for_that_heat_from_its_element_eV": -0.91, "replaces_at_saturation": "Ir", "heat_of_solution_at_saturation_eV": 4.03, "change_of_volume_Å3_per_solute_atom": 16.5}, "ground_state": {"method": "r²SCAN", "program": "dft", "energy_above_hull_meV_per_atom": 0, "magnetic_order": "antiferromagnetic"}, "notes_on_the_results": {"notes": ["Its heat of solution on Mn is 3.86 eV, counted from fcc Sr (space group Fm-3m, ferromagnetic in r²SCAN, unlike the real metal; the moments lower it by about 8 meV per atom). That is for the growth of the host that favours the solute most, with a chemical potential, counted from the element at 0 K, of −0.91 eV for Mn, in equilibrium with solid MnIr₇ from Alexandria. It would be 3.97 eV on Ir, in the growth that favours each. At saturation the heat on Ir is 4.03 eV, with chemical potentials, counted from the elements at 0 K, of −0.06 eV for Sr and −0.66 eV for Ir, in equilibrium with solid Mn₂Ir from Alexandria and solid SrIr (structure by analogy). The higher that is, the less dissolves.", "Relaxing moves the nearest atoms: 8 Ir by 0.13 Å outwards on average; 4 Mn by 0.10 Å outwards on average. By the cell's stress and the host's bulk modulus, each atom of Sr would swell the crystal by 16.5 Å³, or 122% of a mean atom's volume. For the fixed cell's strain, 0.14 eV has been taken off its energy there. For so large a misfit, larger cells changed the heats by up to 0.2 eV in our tests. The Sr has next to no moment."]}, "run_times": {"this_property": ["Choice of a supercell: 3 s on 16 vCPUs (Intel Xeon).", "r²SCAN single point, 3 runs (4 atoms, 3,072 k-points, spin-polarised): 15 to 18 s each on 4 vCPUs (AMD EPYC), summing to 50 s.", "r²SCAN single point, 2 runs (64 atoms, 192 k-points, spin-polarised): 2.6 to 5.2 min each on 16 vCPUs (AMD EPYC).", "r²SCAN relaxation in a fixed cell, 4 runs (64 atoms, 16 k-points, spin-polarised): from 52 s (4 steps) to 74 s (5 steps) on 16 vCPUs (AMD EPYC), summing to 4.4 min.", "Together these used 3.3 vCPU-hours.", "Its runs, timed or not, include those on the perfect crystal, but not any shared ones behind its elements' energies and its competing phases."]}}